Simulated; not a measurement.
{"formula": "La4Co3C5", "space_group": "C2/m", "property": "Bader charges", "method": {"name": "r²SCAN, with Bader's analysis of the density", "program": "our DFT code", "known_error": "In our tests on over 100 crystals, our DFT code's and VASP's mean charges of an element differed by 0.01 e in the median, and by about 0.3 e at most, in perchlorates, where our DFT code's match a calculation with all the electrons."}, "notes": ["Sites are numbered by element in the order of the structure's list, and are given only where an element's atoms differ by 0.05 e or more.", "A Bader charge is not an oxidation state: in a salt it's usually smaller, and in an alloy it also counts how the atoms share the space.", "Our own script averages the atoms' charges, and gives any maximum of the density on a bond between two like atoms of a non-metal or metalloid to those atoms.", "Electrons between the atoms, as in an electride, count as an atom's unless the density has a maximum there.", "The remaining notes are on the crystal's structure and ground state.", "r²SCAN puts the magnetic metals Cr, Fe and Co too low in energy beside many of their compounds, so one that has been made can seem unstable, most of all where that element is among its competing phases.", "r²SCAN can give a metal moments that are too large, or that the real one lacks, and can choose the wrong order."], "values": {"mean_charges_e": {"La": 1.5, "Co": -0.15, "C": -1.11}, "charges_of_unlike_sites_e": {"La1": 1.55, "La2": 1.46, "Co1": 0.02, "Co2": -0.24, "C1": -1.4, "C2": -1.07, "C3": -1.01}, "mean_basin_volumes_Å3": {"La": 22.2, "Co": 16.5, "C": 13.1}}, "structure": {"cell": {"a": 11.659, "b": 3.885, "c": 9.689, "beta": 111.74}, "sites": [["La", "4i", 0.1028, 0, 0.3945], ["La", "4i", 0.2545, 0, 0.8381], ["Co", "2a", 0, 0, 0], ["Co", "4i", 0.4584, 0, 0.1641], ["C", "2b", 0, 0.5, 0], ["C", "4i", 0.3186, 0, 0.3809], ["C", "4i", 0.3988, 0, 0.3109]], "relaxed_in": "r²SCAN", "starting_structure": "a calculated one from the Alexandria database"}, "ground_state": {"method": "r²SCAN", "program": "our DFT code", "energy_above_hull_meV_per_atom": 45, "magnetic_order": "antiferromagnetic"}, "run_times": {"this_property": ["Our DFT code, r²SCAN single point with Bader charges (24 atoms, 240 k-points, spin-polarised): 1.7 min on 16 vCPUs (AMD EPYC)."]}}